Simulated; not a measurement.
{"formula": "SrMg2Zn2Ga2", "space_group": "R-3m", "property": "orbital make-up of the electronic states", "method": {"name": "r²SCAN, with Löwdin's projections of the states", "program": "our DFT code", "known_error": "In our tests on 61 crystals, our DFT code and VASP agreed within 0.05 eV on a centre and 1 point on a share nine times in ten, but another choice of orbitals often changes a share by 10 to 60% of itself, and typically moves a centre by 0.1 eV, or by 0.3 for an early metal's d and 0.7 for a metal's p."}, "notes": ["Our DFT code projects the states on free atoms' orbitals, made orthogonal by Löwdin's method, and our own script averages over energy, so counts and shares are approximate.", "A shell's centre is the mean energy of the middle 80% of its filled states, over all its element's atoms, and its marks are the means around their 10% and 90% points. Its count includes its share of the bonds, so a formally empty shell has one too.", "In our tests against measurement (in arXiv:1505.05245 and arXiv:2007.11150), r²SCAN put the d states of Zn and Cd 1.6 to 3.2 eV too high.", "Energies are from the Fermi level, and states are counted down to −17 eV. A shell may have gaps between its marks, so its centre is a mean and needn't be a level. Weight in a distant band can pull a mark far out, and the centre too.", "Densities of states are of both spins, and are converged to about 5%, except beside narrow peaks and in dips. Those at the Fermi level are averaged over about 0.1 eV, so beside a steep edge they take in its tail.", "The rest of the states lies in shells that aren't named, such as most elements' outer s, or in no orbital, as between the atoms. Most metals' empty p shells aren't projected on, so their neighbours' counts and shares take in part of that weight.", "The empty d shell of Sr is projected on for the shares, and not for the counts.", "The d shell of Sr is wide enough to take in part of the neighbours' states, so its weight at the Fermi level can be too high."], "values": {"filled_shells": {"Zn 3d": {"electrons_per_atom": 10.0, "centre_eV": -7.64, "lower_mark_eV": -7.9, "upper_mark_eV": -7.4}, "Ga 4s": {"electrons_per_atom": 1.6, "centre_eV": -6.58, "lower_mark_eV": -8.7, "upper_mark_eV": -2.7}, "Ga 4p": {"electrons_per_atom": 3.8, "centre_eV": -2.31, "lower_mark_eV": -5.5, "upper_mark_eV": -0.7}}, "states_at_the_fermi_level_per_eV_per_atom": 0.24, "mean_states_per_eV_per_atom_in_ranges_from_the_fermi_level": {"−1.5 to 0 eV": 0.39, "−0.3 to 0 eV": 0.25, "0 to 0.3 eV": 0.23, "0 to 1.5 eV": 0.3}, "shares_at_the_fermi_level_percent": {"Ga 4p": 36, "Sr 4d": 31, "Ga 4s": 1, "Zn 3d": 1, "the rest": 31}, "states_at_the_fermi_level_per_eV_per_atom_of_its_element": {"Sr 4d": 0.53, "Zn 3d": 0.008, "Ga 4s": 0.011, "Ga 4p": 0.31}}, "structure": {"cell": {"a": 4.39, "c": 26.678}, "sites": [["Sr", "3a", 0, 0, 0], ["Mg", "6c", 0, 0, 0.1359], ["Zn", "6c", 0, 0, 0.4213], ["Ga", "6c", 0, 0, 0.2479]], "relaxed_in": "r²SCAN", "starting_structure": "a calculated one from the Alexandria database"}, "ground_state": {"method": "r²SCAN", "program": "our DFT code", "energy_above_hull_meV_per_atom": 12, "magnetic_order": "none"}, "notes_on_the_results": {"notes": ["Within 1.5 eV of the Fermi level the density of states, per eV and atom and averaged over about 0.1 eV, is highest (0.63) at +1.35 eV. Within 1.5 eV of the Fermi level it is lowest (0.20) at −0.35 eV."]}, "run_times": {"this_property": ["Our DFT code, r²SCAN single point with density of states, 2 runs (7 atoms, 10×10×10 k-mesh, 18×18×18 k-mesh for the density of states): 28 to 31 s each on 16 vCPUs (AMD EPYC).", "Of these, the runs added for the analysis of the shells (methods run: r²SCAN) used 7.5 vCPU-minutes.", "Of these, the runs added for the analysis of the Fermi level (methods run: r²SCAN) used 8.3 vCPU-minutes.", "A calculation may also rest on runs that weren't added for it."]}}